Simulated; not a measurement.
{"formula": "KLiCuBr4", "space_group": "P-1", "property": "effective masses", "method": {"name": "r²SCAN+rVV10 without spin–orbit coupling or phonons, as the bare bands' conductivity masses, averaged over each edge's carriers at 300 K", "program": "The DFT code and BoltzTraP2 26.3.1"}, "notes": ["A carrier's mass is the harmonic mean over directions.", "The distance to the next band is the least at one k-point, among the states within 0.1 eV of the edge.", "The moments are held in their order, which a real crystal may have lost at 300 K. Another order, even of nearly the same energy, can halve or double a heavy mass.", "The remaining notes are on the crystal's structure and ground state.", "Without a U, the gap in r²SCAN+rVV10 of a compound with moments on an open d shell can be several times too narrow.", "r²SCAN+rVV10 can choose the wrong magnetic order, or give one to a crystal that really has none."], "caution": "Some of these results are doubtful; see the notes after them.", "structure": {"cell": {"a": 6.734, "b": 8.111, "c": 8.396, "alpha": 112.15, "beta": 106.22, "gamma": 90.32}, "sites": [["K", "2i", 0.2292, 0.2226, 0.353], ["Li", "2i", 0.2341, 0.3453, 0.8636], ["Cu", "2i", 0.3127, 0.7122, 0.251], ["Br", "2i", 0.0469, 0.8082, 0.064], ["Br", "2i", 0.0888, 0.6254, 0.3882], ["Br", "2i", 0.4051, 0.0788, 0.7039], ["Br", "2i", 0.4953, 0.5438, 0.7914]], "relaxed_in": "r²SCAN+rVV10", "starting_structure": "a calculated one from the Alexandria database"}, "values": {"electron_mass_mₑ": 12, "electron_masses_by_direction_mₑ": {"at 4° from [111]": 4.8, "at 5° from [10−1]": 34, "at 16° from [1−10]": 48}, "electron_density_of_states_mass_mₑ": 8.5, "effective_density_of_conduction_states_at_300_K_per_cm3": 6.2e+20, "distance_to_the_next_conduction_band_of_its_spin_eV": 0.02, "hole_mass_mₑ": 6.4, "hole_masses_by_direction_mₑ": {"at 6° from [01−1]": 3.8, "at 19° from [111]": 7.3, "at 16° from a": 15}, "hole_density_of_states_mass_mₑ": 7.9, "effective_density_of_valence_states_at_300_K_per_cm3": 5.6e+20, "distance_to_the_next_valence_band_of_its_spin_eV": 0.0}, "ground_state": {"method": "r²SCAN+rVV10", "program": "dft", "energy_above_hull_meV_per_atom": 51, "magnetic_order": "antiferromagnetic"}, "notes_on_the_results": {"notes": ["The gap of these bands, 0.81 eV, is well under HSE06's, 2.06, but HSE06 can overstate the gaps of such compounds, so either may be the nearer.", "The magnetic cell is twice as large as the crystal's primitive cell. That folds the bands, so the next band can be the same one, brought from another wavevector.", "The remaining notes are on the crystal's structure and ground state.", "The crystal's relaxation began in space group P2_1/m with 14 atoms in the primitive cell, and didn't keep that symmetry.", "The pattern of the opposed spins is in doubt, since the order that was lowest in rougher runs seems to lack a change of structure by which the ground state gained."], "on_the_method": {"known_error": "We have no test on magnets or on bands as narrow as its electrons' and holes', whose masses depend strongly on the functional, and whose real carriers often hop as small polarons."}}, "run_times": {"this_property": ["r²SCAN+rVV10 single point with band energies, 8 runs (28 atoms, 63 k-points, spin-polarised): from 46 s (bands at 2 k-points) to 3.7 min (bands at 285 k-points) on 16 vCPUs, summing to 16 min.", "BoltzTraP2, band interpolation and Boltzmann transport (28 atoms, 20 bands, 321 irreducible k-points): 5 s on 4 vCPUs (AMD EPYC).", "Together these used 4.4 vCPU-hours."]}}